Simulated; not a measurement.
{"formula": "Li7AmO6", "space_group": "R3", "property": "refractive index and optical absorption", "method": {"name": "r²SCAN by independent particles, moved to HSE06's gap, without excitons, local fields, phonons or spin–orbit coupling", "program": "dft", "known_error": "We have no test on magnets, and in our tests on 54 other crystals with direct gaps over 1.2 eV, it missed the refractive index measured below the gap by 3% on average."}, "notes": ["Spin–orbit coupling, which is left out, splits a partly filled f shell, and may change the gap and this spectrum markedly.", "The onsets share the error of HSE06's gap. We have no test on such magnets, and in our tests on four magnetic dioxides of actinides HSE06 missed the measured gap by 0.3 eV on average.", "Coordinates of k are in the reciprocal axes of the conventional cell.", "The remaining notes are on the crystal's structure and ground state.", "Nearly all the compounds of Am from which the hull is built are copies of like elements' compounds, so a missing competing phase is likelier than usual.", "A partly filled 5f shell has several states in r²SCAN, and a calculation can end in one that is up to 0.1 eV per atom above the lowest, with another gap and another ranking of the magnetic orders. In our tests against measurement, r²SCAN bound trivalent americium too weakly, by about 0.8 eV for each Am atom, and tetravalent by 0.4. So it can make americium divalent where it really isn't.", "r²SCAN puts the filled 5f levels of americium too high and the empty ones too low, so the real gap may be much wider than r²SCAN's, as it was by 1.5 to 2 eV in our tests of three dioxides.", "r²SCAN can choose the wrong magnetic order, or give one to a crystal that really has none."], "caution": "Some of these results are doubtful; see the notes after them.", "values": {"refractive_index_at_long_wavelengths": 1.88, "electronic_permittivity": 3.52, "refractive_index_at_589_nm": 1.93, "refractive_index_at_589_nm_by_polarisation": {"across c": 1.9, "along c": 2.0}, "birefringence_at_long_wavelengths": 0.088, "birefringence_at_589_nm": 0.108, "abbe_number": 19, "onset_of_direct_absorption_at_1_per_μm_eV": 3.1, "onset_above_band_gap_eV": 0.31, "onset_of_direct_absorption_at_10_per_μm_eV": 4.51, "direct_absorption_at_589_nm_per_μm": 0, "efficiency_of_an_ideal_solar_cell_0.5_μm_thick_by_direct_absorption_percent": 3.3}, "structure": {"cell": {"a": 5.613, "c": 15.301}, "sites": [["Li", "3a", 0, 0, 0], ["Li", "9b", 0.0048, 0.3865, 0.4699], ["Li", "9b", 0.012, 0.7258, 0.5665], ["Am", "3a", 0, 0, 0.3528], ["O", "9b", 0.0424, 0.6766, 0.1052], ["O", "9b", 0.0452, 0.3422, 0.934]], "relaxed_in": "r²SCAN", "starting_structure": "a guess, made by putting other elements into another crystal's structure, with its cell estimated from like compounds, by learned potentials and a fit to DFT's volumes"}, "ground_state": {"method": "r²SCAN", "program": "dft", "energy_above_hull_meV_per_atom": 24, "magnetic_order": "ferromagnetic"}, "notes_on_the_results": {"notes": ["Every transition is moved up by 1.65 eV, which makes the least direct gap 2.98 eV, as in HSE06. The band gap in HSE06 is 2.80 eV, and without phonons nothing is absorbed between the two.", "The transition across r²SCAN's least direct gap, at the zone-boundary point k = (0, 0, 1.5), is forbidden or nearly so: its Kane energy 2|p|²/m is under 0.01 eV. The first transition at that point whose mean Kane energy is 1 eV or more lies 2.36 eV higher.", "The polarisations' onsets lie close together: their spread, from where one reaches 1 per μm to where all do, is 0.05 eV.", "Up to 10 eV, the mean ε₂, smoothed by 0.1 eV, has peaks of 0.65 at 3.4 eV, 1.5 at 4.6 eV, 5.1 at 6.5 eV and 2.9 at 8.6 eV.", "Sunlight (AM1.5G) offers 3.1 mA/cm² above the band gap of 2.80 eV, of which a film 500 nm thick on a mirror, with no reflection at its front, absorbs 1.4 by direct transitions. With only the radiative loss of a perfect absorber with that gap, a film's efficiency would be 3.3%. That is as uncertain as the absorption near the edge.", "The shift exceeds the gap that it corrects, so the strength of the absorption near the edge is uncertain. Where that absorption is strong, the index is uncertain too, even at long wavelengths. In a magnet one shift for all transitions is crude, and those within an ion's own shell, which colour many such crystals, are missing. With Am, spin–orbit coupling could lower the edge by anything from almost nothing to about 1.2 eV, and no value from this spectrum is corrected for that. If p, d or f levels of Am form a band edge, spin–orbit coupling mixes them, which can brighten a weak or forbidden transition, though not one that parity forbids. r²SCAN misplaces the f levels of Am, so the transitions from or to them are unreliable.", "The remaining notes are on the crystal's structure and ground state.", "The ground state's moments on americium are the spins alone, without the orbital moments that spin–orbit coupling brings. The real moments on americium, and their order, may be quite different, or they may vanish."]}, "run_times": {"this_property": ["HSE06 single point with band energies, 2 runs (14 atoms, 4×4×4 k-mesh, bands at 1 k-point, spin-polarised): 37 to 83 s each on 16 vCPUs.", "PBEsol+U single point, 2 runs (14 atoms, 25 k-points, spin-polarised): 5 to 6 s each on 4 vCPUs (Intel Xeon).", "PBEsol+U search for the lowest filling of the orbitals (14 atoms, 25 k-points, spin-polarised, light settings): 29 s on 4 vCPUs (Intel Xeon).", "r²SCAN single point with independent-particle optics, 2 runs (14 atoms, 400 k-points, spin-polarised): 45 s (1 k-point for the optics, 30 empty bands) and 2.1 min (47 empty bands, k·p interpolation between the k-points) on 16 vCPUs (Intel Xeon).", "Together these used 81 vCPU-minutes."]}}